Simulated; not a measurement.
{"formula": "Rb2FeSnBr6", "space_group": "Immm", "property": "relaxed structure and formation energy", "method": {"name": "r²SCAN+U+rVV10 (U = 2.5 eV on Fe)", "program": "dft", "known_error": "On oxides and halides with a U in our tests, it missed measured formation enthalpies by 0.03 eV per atom and volumes by 2% on average. Its competing phases and elements may have used any of our builds. Put on one zero, their energies agreed within 0.13 meV per atom in nine of ten, but about one magnetic run in fifty ended in another state."}, "notes": ["A learned potential took the relaxation's first steps, and DFT finished it. No distortion of lower symmetry was looked for, except any that an order of spins or orbitals brings, so the crystal may be unstable against one.", "The values with spin–orbit coupling rest on a further run, with no atom moved and the spins started along c. All the others leave it out.", "The hull is built from a list of measured and predicted phases of these elements, in the same method. Most of those were relaxed by a learned potential and then loosely by DFT, which in a few left the potential's cell as it was.", "The energies of the metals with a U, and of O₂, F₂ and Cl₂, each have a shift that is fitted to measured formation enthalpies.", "A label such as Br1 counts that element's sites, in the structure's order.", "The formation energy is relative to bcc Rb, Fe's fitted energy, grey Sn and solid Br₂.", "Our list of phases has no other structure of this formula, so none was compared.", "Its gap is called direct or indirect in the zone of the magnetic cell, which is twice as large as the crystal's primitive cell and folds its bands.", "In our tests on five chlorides and bromides, the gap in r²SCAN with a U was up to 1.5 eV too narrow.", "r²SCAN+U+rVV10 can choose the wrong magnetic order, or give one to a crystal that really has none.", "With a U, an order of the d orbitals can distort a crystal far more than it really does."], "caution": "Some of these results are doubtful; see the notes after them.", "values": {"formation_energy_eV_per_atom": -1.281, "energy_above_hull_meV_per_atom": 52, "band_gap_eV": 2.05, "gap_is_direct": false, "least_direct_gap_eV": 2.23, "density_g_per_cm3": 4.13, "volume_Å3_per_atom": 33.2, "magnetic_order": "antiferromagnetic", "kind_of_order_is_decided_in_this_method": true, "net_moment_μB_per_formula_unit": 0.0, "formation_energy_with_spin_orbit_eV_per_atom": -1.275, "band_gap_with_spin_orbit_eV": 2.02, "dimensions_of_bonding": 3, "is_polar": false, "nearest_neighbours_Å": {"Fe–Br": 2.6, "Sn–Br": 2.88, "Rb–Br": 3.87}, "neighbours": {"Rb": "12 Br (2 at 3.87, 4 at 3.88 and 6 at 3.90 Å) [RbBr₁₂ cuboctahedron]", "Fe": "6 Br (4 at 2.60 and 2 at 2.63 Å) [FeBr₆ octahedron]", "Sn": "6 Br at 2.88 Å [SnBr₆ octahedron]", "Br1": "1 Fe at 2.63 Å, 1 Sn at 2.88 Å (Fe–Br–Sn 180°) and 4 Rb (2 at 3.87 and 2 at 3.90 Å)", "Br2": "1 Fe at 2.60 Å, 1 Sn at 2.88 Å (Fe–Br–Sn 180°) and 4 Rb (2 at 3.88 and 2 at 3.90 Å)"}, "lowest_mixture_of_other_formulas": [{"formula": "RbFeBr3", "space_group": "P6_3/mmc", "share_of_atoms": 0.5, "formation_energy_eV_per_atom": -1.331, "structure_is_by_analogy": true}, {"formula": "Rb3Sn2Br7", "space_group": "P2_1/c", "share_of_atoms": 0.3, "formation_energy_eV_per_atom": -1.453, "structure_is_by_analogy": true}, {"formula": "RbSn2Br5", "space_group": "I4/mcm", "share_of_atoms": 0.2, "formation_energy_eV_per_atom": -1.161, "structure_is_from": "the Materials Project"}], "energy_above_that_mixture_meV_per_atom": 52}, "structure": {"cell": {"a": 7.734, "b": 7.787, "c": 11.026}, "sites": [["Rb", "4i", 0, 0, 0.2491], ["Fe", "2b", 0, 0.5, 0.5], ["Sn", "2d", 0.5, 0, 0.5], ["Br", "4j", 0.5, 0, 0.2387], ["Br", "8n", 0.2627, 0.2374, 0]], "relaxed_in": "r²SCAN+U+rVV10 (U = 2.5 eV on Fe)", "before_relaxation": {"source": "a calculated one from the Alexandria database", "space_group": "Fm-3m", "cell": {"a": 11.131}, "sites": [["Rb", "8c", 0.25, 0.25, 0.25], ["Fe", "4a", 0, 0, 0], ["Sn", "4b", 0.5, 0.5, 0.5], ["Br", "24e", 0.236, 0, 0]]}}, "notes_on_the_results": {"notes": ["The crystal's structure is within 0.1 Å of space group Fm-3m.", "The crystal's relaxation began in space group Fm-3m with 10 atoms in the primitive cell, and didn't keep that symmetry.", "Through its 6 Br, Fe shares corners with 6 Sn. Through its 6 Br, Sn shares corners with 6 Fe. That count leaves out Rb.", "Occupations of the d shells' natural orbitals, out of 1 for each spin, with U = 2.5 eV on Fe: Fe, majority 1.00 × 3, 0.99 × 2 and minority 0.99, 0.16, 0.12, 0.03 × 2.", "The electrons with a U may settle in several states, and this is the lowest that a search found in this cell. The orbitals with a U have less symmetry than the starting structure, and the atoms were free to follow."]}, "run_times": {"relaxation_and_ground_state": ["The learned potential PET-OMat, first guess at the structure, which DFT may not use (10 atoms): 8 s on 4 vCPUs (Intel Xeon).", "r²SCAN+U+rVV10 single point, 2 runs (10 atoms, 3×3×3 k-mesh, spin-polarised): 37 to 43 s each on 4 vCPUs (Intel Xeon).", "r²SCAN+U+rVV10 single point (20 atoms, 64 k-points, spin-polarised): 2.0 min on 16 vCPUs (Intel Xeon).", "r²SCAN+U+rVV10 search for the lowest filling of the orbitals, 3 runs (spin-polarised, light settings): from 42 s (20 atoms, 4 k-points) to 3.0 min (10 atoms, 2×2×2 k-mesh) on 4 vCPUs (Intel Xeon), summing to 5.0 min.", "r²SCAN+U+rVV10 single point, 10 runs: from 10 s (10 atoms, 16 k-points, light settings) to 2.6 min (20 atoms, 8 k-points, spin-polarised, light settings) on 4 vCPUs (Intel Xeon), summing to 5.3 min.", "r²SCAN+U+rVV10 single point, 3 runs (20 atoms, spin-polarised, light settings): from 7 s to 12 s (both of those: 15 k-points) on 16 vCPUs (Intel Xeon), summing to 31 s.", "r²SCAN+U+rVV10 relaxation (10 atoms, 3×3×3 k-mesh, spin-polarised, 6 steps): 46 s on 4 vCPUs (Intel Xeon).", "r²SCAN+U+rVV10 relaxation, 5 runs (spin-polarised): from 9 s (10 atoms, 3×3×3 k-mesh, 2 steps) to 21 s (20 atoms, 64 k-points, 3 steps) on 16 vCPUs (Intel Xeon), summing to 73 s.", "r²SCAN+U+rVV10 relaxation (20 atoms, 64 k-points, spin-polarised, 3 steps): 4.1 min on 32 vCPUs (Intel Xeon).", "r²SCAN+U+rVV10 single point with band energies, 3 runs (20 atoms, spin-polarised): from 19 s (15 k-points, bands at 10 k-points) to 59 s (64 k-points, bands at 67 k-points) on 16 vCPUs, summing to 1.7 min.", "r²SCAN+U+rVV10+SOC single point with band energies (20 atoms, 15 k-points, bands at 10 k-points): 35 s on 16 vCPUs (Intel Xeon).", "Together these used 4.6 vCPU-hours."]}}